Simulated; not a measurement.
{"series": "Loss of hmds from Y(hmds)Z2 as a radical, in the gas", "what_changes": "the ligand Z, which stays", "about": "These values are gathered from the members' own records, and the series may have further members that aren't given here. A pair of members is compared in the methods that have both. The methods disagree on it if two put it in opposite orders, each by more than any stated margin, and it's otherwise too close to tell if one is within that margin. Signs are counted likewise. A percentage is null where the mean size is within the margin. Agreement between methods doesn't show that they're right.", "quantities": [{"quantity": "the reaction's enthalpy at 298 K, in kJ/mol", "methods_and_checks": ["Single points, in Gaussian bases, on PBE0-D3(BJ) structures, with shared vibrational and spin–orbit terms. CCSD(T) is in a triple-zeta basis, with MP2's correction to quadruple zeta. A member may never have been made. The check that follows covers only the members that are marked as within it. On 30 measured transition metals' bond enthalpies (nearly all to F, Cl or methyl, and none of them to Zr or Hf), ωB97M-V is off by a mean of 18 kJ/mol (4.8%), and passes the marks that were set beforehand."], "members": [{"member": "YCp2(hmds) (Z = Cp)", "ωB97M-V": 480.7, "PBE0-D3(BJ)": 456.8, "r²SCAN-D4": 446.7, "ωB97M(2)": 472.5}, {"member": "YCl2(hmds) (Z = Cl)", "ωB97M-V": 505.1, "PBE0-D3(BJ)": 487.8, "r²SCAN-D4": 480.8, "ωB97M(2)": 501.6, "CCSD(T)": 512.0}, {"member": "Y(hmds)3 (Z = hmds, bis(trimethylsilyl)amido)", "note": "Without the double hybrid the functionals' values of the reaction energy still span 49 kJ/mol, and no CCSD(T) decides between them.", "ωB97M-V": 514.7, "PBE0-D3(BJ)": 493.0, "r²SCAN-D4": 465.6, "ωB97M(2)": 502.8}], "agreement": {"margin": 4.0, "all methods": {"on_each_member's_sign": {"agree": 3, "disagree": 0}, "on_each_pair's_order": {"agree": 2, "disagree": 1}}, "PBE0-D3(BJ) against ωB97M-V": {"on_each_member's_sign": {"agree": 3, "disagree": 0}, "on_each_pair's_order": {"agree": 3, "disagree": 0}, "mean_difference": -21.0, "mean_absolute_difference_as_percent_of_the_mean_size": 4.2, "mean_absolute_difference_in_changes_between_members_as_percent_of_their_mean_size": 19.4}, "r²SCAN-D4 against ωB97M-V": {"on_each_member's_sign": {"agree": 3, "disagree": 0}, "on_each_pair's_order": {"agree": 2, "disagree": 1}, "mean_difference": -35.8, "mean_absolute_difference_as_percent_of_the_mean_size": 7.2, "mean_absolute_difference_in_changes_between_members_as_percent_of_their_mean_size": 72.9}, "ωB97M(2) against ωB97M-V": {"on_each_member's_sign": {"agree": 3, "disagree": 0}, "on_each_pair's_order": {"agree": 2, "disagree": 0, "too_close_to_tell": 1}, "mean_difference": -7.87, "mean_absolute_difference_as_percent_of_the_mean_size": 1.6, "mean_absolute_difference_in_changes_between_members_as_percent_of_their_mean_size": 24.7}}}, {"quantity": "the length of the bond that breaks, in Å", "methods_and_checks": ["Relaxed in PBE0-D3(BJ), in the DFT code. On 33 measured gas-phase bond lengths, PBE0-D3(BJ) is off by a mean of 0.009 Å (0.5%), and passes the marks that were set beforehand."], "members": [{"member": "YCp2(hmds) (Z = Cp)", "PBE0-D3(BJ)": 2.213}, {"member": "YCl2(hmds) (Z = Cl)", "PBE0-D3(BJ)": 2.152}, {"member": "Y(hmds)3 (Z = hmds, bis(trimethylsilyl)amido)", "PBE0-D3(BJ)": 2.198}]}]}